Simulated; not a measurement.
{"formula": "C6H5F", "space_group": "P4_32_12", "property": "spin–orbit splittings at the band edges", "method": {"name": "r²SCAN with spin–orbit coupling", "program": "dft", "known_error": "In our tests on 11 semiconductors with no atom heavier than tellurium, r²SCAN's split-off energies were typically 5% under the measured ones (in Carrier and Wei, arXiv:cond-mat/0403409), while its gaps are usually too narrow, and its spin splittings have had only one test against measurement (Sakano et al., arXiv:1205.3005)."}, "notes": ["The bands, and so the gap, were made self-consistent with spin–orbit coupling, with no atom moved.", "Coordinates of k are in the reciprocal axes of the conventional cell.", "The remaining notes are on the crystal's structure and ground state.", "In a crystal of molecules, the gap in r²SCAN+rVV10 was typically 35 to 45% narrower than by G₀W₀ in our tests."], "values": {"r²SCAN_gap_without_the_coupling_eV": 4.54, "r²SCAN_gap_with_the_coupling_eV": 4.55, "valence_top_at": "near k = (0.33, 0.33, 0)", "conduction_bottom_at": "near k = (0.5, 0.5, 0.08)", "valence_spin_splitting_meV": 0, "conduction_spin_splitting_meV": 0}, "structure": {"cell": {"a": 5.622, "c": 14.372}, "sites": [["C", "4a", 0.0125, 0.0125, 0], ["C", "4a", 0.6674, 0.6674, 0], ["C", "8b", 0.0454, 0.8145, 0.9445], ["C", "8b", 0.1311, 0.359, 0.4445], ["H", "4a", 0.531, 0.531, 0], ["H", "8b", -0.0148, 0.6114, 0.1508], ["H", "8b", 0.2037, 0.7984, 0.9021], ["F", "4a", 0.1832, 0.1832, 0]], "relaxed_in": "r²SCAN+rVV10", "starting_structure": "a measured one from the Crystallography Open Database"}, "ground_state": {"method": "r²SCAN+rVV10", "program": "dft", "energy_above_hull_meV_per_atom": 192, "magnetic_order": "none"}, "notes_on_the_results": {"notes": ["Without the coupling, neither edge is a threefold level that lies clear of the other bands, so no split-off energy is given.", "Spins at the valence edge: the band's two branches lie within 1 meV of each other. The edge is a valley away from the k-points at which time reversal makes them meet, so it has no linear coefficient.", "Spins at the conduction edge: the band's two branches lie within 1 meV of each other. At M the level is fourfold, or nearly, so no one linear coefficient describes it.", "The remaining notes are on the crystal's structure and ground state.", "Its volume ends 7% smaller than in the measured structure from which it began. The calculation leaves out thermal and zero-point expansion."]}, "run_times": {"this_property": ["r²SCAN single point (48 atoms, 18 k-points): 14 s on 4 vCPUs (AMD EPYC).", "r²SCAN single point (48 atoms, 100 k-points): 10 s on 16 vCPUs (AMD EPYC).", "r²SCAN single point with band energies, 2 runs (48 atoms, 18 k-points): 8 s (bands at 11 k-points) and 9 s (bands at 26 k-points) on 16 vCPUs (AMD EPYC).", "r²SCAN single point with band energies (48 atoms, 18 k-points, bands at 7 k-points): 19 s on 4 vCPUs (AMD EPYC).", "r²SCAN+SOC single point with band energies (48 atoms, 18 k-points, with a search for the band edges over many further k-points): 77 s on 16 vCPUs (AMD EPYC).", "Together these used 30 vCPU-minutes."]}}